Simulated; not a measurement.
{"formula": "HgCd3Te4", "space_group": "P-43m", "property": "core-level binding energy in X-ray photoemission", "of": {"line": "Hg 4f7/2"}, "method": {"name": "HSE06 without the valence electrons' spin–orbit coupling, with a core electron taken out of one atom in a supercell of 32 atoms, and the valence electrons relaxed (ΔSCF)", "program": "dft", "known_error": "In our tests without moments, this calculation in HSE06 put 15 measured lines of elements past Ti too low by 0.4 to 2.8 eV, so only differences between one element's crystals should be set against measurements."}, "notes": ["The hole leaves the supercell charged. The DFT code adds 0.23 eV for its periodic images, with the electrons' permittivity of 8.8 that it gives in r²SCAN.", "Counted from the valence band's top, an energy tells as much of that top as of the atom's charge, and a spectrum that is counted from the Fermi level would lie higher.", "If the valence band's top is mainly of the p states of Te, spin–orbit coupling would raise it, and the energy with it, by tenths of an eV.", "The energies are the calculation's own, with no measured line to set their scale. In the supercell, the DFT code's search for a lower state of the electrons was off. Satellites, vibrations and surfaces are left out.", "The remaining notes are on the crystal's structure and ground state.", "The ground state's two gaps alone don't show whether spin–orbit coupling has inverted the bands.", "Without spin–orbit coupling, a narrow gap in r²SCAN+rVV10 of a compound of Sb, Te, Hg or Tl can be too wide as well as too narrow.", "With spin–orbit coupling a gap in r²SCAN+rVV10 is usually too narrow, unless the bands are inverted, so it needn't be nearer the real one than the gap without."], "structure": {"cell": {"a": 6.519}, "sites": [["Hg", "1a", 0, 0, 0], ["Cd", "3c", 0, 0.5, 0.5], ["Te", "4e", 0.2506, 0.2506, 0.2506]], "relaxed_in": "r²SCAN+rVV10", "starting_structure": "an ordered model of a disordered alloy, made by putting other elements into a structure from the Materials Project or the Crystallography Open Database and relaxing it with the learned potential PET-OMat"}, "values": {"binding_energy_from_the_valence_band_top_eV": 98.44, "counted_from": "the valence band's top"}, "ground_state": {"method": "r²SCAN+rVV10", "program": "dft", "energy_above_hull_meV_per_atom": 4, "magnetic_order": "none"}, "notes_on_the_results": {"notes": ["The same calculation in plain r²SCAN gives 99.70 eV. Part of that difference is the core's own, and alike in all of the element's crystals."]}, "run_times": {"this_property": ["HSE06 single point (8 atoms, 32 k-points): 16 s on 16 vCPUs (AMD EPYC).", "r²SCAN DFPT permittivity and Born charges with their ground state (8 atoms, 128 k-points, 128-point k-mesh for the density and further k-points of its own for the field's response): 41 s on 16 vCPUs (AMD EPYC).", "pydefect, image-charge correction: 2 s on 4 vCPUs (AMD EPYC).", "HSE06 ΔSCF core-level binding energy from a ground state and a spin-polarised core-hole run (32 atoms, 2×2×2 k-mesh): 8.4 min on 32 vCPUs (AMD EPYC).", "r²SCAN+rVV10 single point (8 atoms, 32 k-points): 7 s on 4 vCPUs (AMD EPYC).", "r²SCAN single point (8 atoms, 32 k-points): 8 s on 4 vCPUs (AMD EPYC).", "r²SCAN ΔSCF core-level binding energy from a ground state and a spin-polarised core-hole run (32 atoms, 2×2×2 k-mesh): 29 s on 16 vCPUs (AMD EPYC).", "Together these used 4.9 vCPU-hours."]}}